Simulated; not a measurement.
{"formula": "Cd3BeTe4", "space_group": "I-42m", "property": "spin–orbit splittings at the band edges", "method": {"name": "r²SCAN with spin–orbit coupling", "program": "dft", "known_error": "In our tests on 11 semiconductors with no atom heavier than tellurium, r²SCAN's split-off energies were typically 5% under the measured ones (in Carrier and Wei, arXiv:cond-mat/0403409), while its gaps are usually too narrow, and its spin splittings have had only one test against measurement (Sakano et al., arXiv:1205.3005)."}, "notes": ["The bands, and so the gap, were made self-consistent with spin–orbit coupling, with no atom moved.", "The remaining notes are on the crystal's structure and ground state.", "The gap in r²SCAN+rVV10 is typically 20 to 30% too narrow, by our tests.", "With spin–orbit coupling a gap in r²SCAN+rVV10 is usually too narrow, so it needn't be nearer the real one than the gap without."], "values": {"r²SCAN_gap_without_the_coupling_eV": 1.72, "r²SCAN_gap_with_the_coupling_eV": 1.45, "valence_top_at": "Γ", "conduction_bottom_at": "Γ", "valence_split_off_energy_eV": 0.85, "valence_spin_splitting_meV": 0, "valence_spin_splitting_coefficient_α_eV_Å": "under 0.05", "conduction_spin_splitting_meV": 0, "conduction_spin_splitting_coefficient_α_eV_Å": "under 0.05"}, "structure": {"cell": {"a": 6.305, "c": 12.497}, "sites": [["Cd", "2a", 0, 0, 0], ["Cd", "4d", 0, 0.5, 0.25], ["Be", "2b", 0, 0, 0.5], ["Te", "8i", 0.2247, 0.2247, 0.3856]], "relaxed_in": "r²SCAN+rVV10", "starting_structure": "a calculated one from the Alexandria database"}, "ground_state": {"method": "r²SCAN+rVV10", "program": "dft", "energy_above_hull_meV_per_atom": 15, "magnetic_order": "none"}, "notes_on_the_results": {"notes": ["Without the coupling, the valence edge at Γ has three levels within 83 meV. With it, the second pair of levels there lies 53 meV lower than the first, and the third 877 meV lower. That fits one threefold level which the crystal field has split, with a split-off energy of 847 meV, though the levels' orbitals weren't examined.", "Without the coupling, the conduction edge isn't a threefold level that lies clear of the other bands, so it gets no split-off energy.", "Spins at the valence edge: the band's two branches lie within 1 meV of each other. Near Γ they have no splitting that is linear in k, or one with a coefficient under 0.05 eV Å.", "Spins at the conduction edge: the band's two branches lie within 1 meV of each other. Near Γ they have no splitting that is linear in k, or one with a coefficient under 0.05 eV Å."]}, "run_times": {"this_property": ["r²SCAN single point, 2 runs (8 atoms): 5 s (36 k-points) and 8 s (147 k-points) on 4 vCPUs (AMD EPYC).", "r²SCAN single point with band energies, 2 runs (8 atoms, 36 k-points): 6 s (bands at 3 k-points) and 16 s (bands at 39 k-points) on 4 vCPUs (AMD EPYC).", "r²SCAN+SOC single point with band energies (8 atoms, 36 k-points, with a search for the band edges): 66 s on 16 vCPUs (AMD EPYC).", "Together these used 20 vCPU-minutes."]}}